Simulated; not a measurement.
{"formula": "Tl3Er2SbS6", "space_group": "C2/m", "property": "refractive index and optical absorption", "method": {"name": "r²SCAN+rVV10 by independent particles, moved to HSE06's gap, without excitons, local fields, phonons or spin–orbit coupling", "program": "our DFT code", "known_error": "We have no test with 4f electrons held in the core, and in our tests on 54 other crystals with direct gaps over 1.2 eV, it missed the refractive index measured below the gap by 3% on average."}, "notes": ["If p, d or f levels of Tl and Sb form a band edge, spin–orbit coupling mixes them, which can shrink the spread between polarisations. The 4f electrons of Er are held in the core, so every transition from or to them is missing, and the real crystal can absorb light below these onsets.", "The onsets share the error of HSE06's gap. In our tests on six semiconductors with 4f electrons in the core, HSE06's gap was narrower than the measured one, mostly an edge of absorption, by 0.35 eV on average and by up to 0.6.", "Coordinates of k are in the reciprocal axes of the conventional cell.", "The remaining notes are on the crystal's structure and ground state.", "Er is calculated as trivalent, with its 4f electrons held in the core, so their moment and levels are left out. Its PAW file is pslibrary's, regenerated with an added f projector that was set by agreement with VASP.", "Without spin–orbit coupling, a narrow gap in r²SCAN+rVV10 of a compound of Sb, Te, Hg or Tl can be too wide as well as too narrow.", "With spin–orbit coupling a gap in r²SCAN+rVV10 is usually too narrow, so it needn't be nearer the real one than the gap without.", "The ground state's values with spin–orbit coupling are our DFT code's without it, plus the changes that VASP finds in r²SCAN, since our DFT code can't add it with our PAW files that hold 4f electrons in the core."], "caution": "Some of these results are doubtful; see the notes after them.", "structure": {"cell": {"a": 6.874, "b": 11.912, "c": 7.76, "beta": 107.18}, "sites": [["Tl", "2a", 0, 0, 0], ["Tl", "4g", 0, 0.3331, 0], ["Er", "4h", 0, 0.1666, 0.5], ["Sb", "2d", 0, 0.5, 0.5], ["S", "4i", 0.2297, 0, 0.6997], ["S", "8j", 0.2349, 0.3315, 0.6991]], "relaxed_in": "r²SCAN+rVV10", "starting_structure": "a calculated one from the Alexandria database"}, "values": {"refractive_index_at_long_wavelengths": 3.0, "electronic_permittivity": 8.98, "refractive_index_at_589_nm": 3.58, "refractive_index_at_589_nm_by_polarisation": {"at 30° from c": 3.54, "along b": 3.58, "at 13° from a": 3.64}, "birefringence_at_long_wavelengths": 0.039, "birefringence_at_589_nm": 0.102, "abbe_number": null, "onset_of_direct_absorption_at_1_per_μm_eV": 1.8, "onset_above_band_gap_eV": 0.41, "onset_of_direct_absorption_at_10_per_μm_eV": 2.3, "direct_absorption_at_589_nm_per_μm": 6.7, "efficiency_of_an_ideal_solar_cell_0.5_μm_thick_by_direct_absorption_percent": 19.4}, "ground_state": {"method": "r²SCAN+rVV10", "program": "our DFT code", "energy_above_hull_meV_per_atom": 11, "magnetic_order_without_4f_moments": "none"}, "notes_on_the_results": {"notes": ["Every transition is moved up by 0.30 eV, which makes the least direct gap 1.75 eV, as in HSE06. The band gap in HSE06 is 1.39 eV, and without phonons nothing is absorbed between the two.", "The transition across r²SCAN+rVV10's least direct gap, at the zone-boundary point k = (0, 1, 0), is allowed: its Kane energy 2|p|²/m is 1.98 eV, as a mean over polarisations.", "Some polarisation reaches 1 per μm at 1.76 eV, and at 1.98 eV all of them do, a spread of 0.22 eV. The first polarisation lies at 13° from a and the last nearly perpendicular to the ab plane, 81° apart.", "Up to 9 eV, the mean ε₂, smoothed by 0.1 eV, has a peak of 14 at 5.0 eV.", "Light of 589 nm lies above the direct gap, so the index there is the real part of a complex one, which we haven't tested and which can change fast with the wavelength. The mean index rises by 0.0551 from 656 to 486 nm, for an Abbe number of 46.9, which doesn't count, since the crystal absorbs at or near those wavelengths.", "Sunlight (AM1.5G) offers 33.3 mA/cm² above the band gap of 1.39 eV, of which a film 500 nm thick on a mirror, with no reflection at its front, absorbs 19.5 by direct transitions. With only the radiative loss of a perfect absorber with that gap, a film's efficiency would be 19.4%. With so indirect a gap a real film also absorbs with a phonon's help, as silicon does, and could be far more efficient.", "Spin–orbit coupling, which is left out, narrows the least direct gap by an estimated 0.11 eV, and may move the onsets by as much.", "The remaining notes are on the crystal's structure and ground state.", "The ground state's band edges weren't searched for again with spin–orbit coupling, so its gap with that may be too wide."]}, "run_times": {"this_property": ["Our DFT code, HSE06 single point with band energies (12 atoms, 48 k-points, bands at 2 k-points): 2.0 min on 16 vCPUs (Intel Xeon).", "Our DFT code, r²SCAN+rVV10 single point with independent-particle optics (12 atoms, 4×4×4 k-mesh, 122 bands, k·p interpolation between the k-points): 1.8 min on 4 vCPUs (Intel Xeon).", "Our DFT code, r²SCAN+rVV10 single point with independent-particle optics (12 atoms, 4×4×4 k-mesh, 1 k-point for the optics, 29 empty bands): 38 s on 4 vCPUs (Intel Xeon).", "Together these used 43 vCPU-minutes."]}}